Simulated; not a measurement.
{"formula": "CaFeInO4", "space_group": "Cmcm", "property": "Bader charges", "method": {"name": "r²SCAN+U (U = 2.5 eV on Fe), with Bader's analysis of the density", "program": "our DFT code", "known_error": "In our tests on over 100 crystals, our DFT code's and VASP's mean charges of an element differed by 0.01 e in the median, and by about 0.3 e at most, in perchlorates, where our DFT code's match a calculation with all the electrons."}, "notes": ["Sites are numbered by element in the order of the structure's list, and are given only where an element's atoms differ by 0.05 e or more.", "A Bader charge is not an oxidation state: in a salt it's usually smaller, and in an alloy it also counts how the atoms share the space.", "Our own script averages the atoms' charges, and gives any maximum of the density on a bond between two like atoms of a non-metal or metalloid to those atoms.", "The remaining notes are on the crystal's structure and ground state.", "In our tests on oxides, the gap in r²SCAN with a U missed measured ones by 0.5 eV on average, and was about as often too wide as too narrow.", "r²SCAN+U can choose the wrong magnetic order, or give one to a crystal that really has none."], "values": {"mean_charges_e": {"Ca": 1.61, "Fe": 1.79, "In": 1.84, "O": -1.31}, "charges_of_unlike_sites_e": {"O1": -1.27, "O2": -1.34}, "mean_basin_volumes_Å3": {"Ca": 11.6, "Fe": 9.7, "In": 14.8, "O": 15.5}}, "structure": {"cell": {"a": 6.122, "b": 9.593, "c": 6.683}, "sites": [["Ca", "4a", 0, 0, 0], ["Fe", "4c", 0, 0.3526, 0.25], ["In", "4c", 0, 0.6561, 0.25], ["O", "8f", 0, 0.2432, 0.0185], ["O", "8g", 0.2291, 0.4898, 0.25]], "relaxed_in": "r²SCAN+U (U = 2.5 eV on Fe)", "starting_structure": "a calculated one from the Alexandria database"}, "ground_state": {"method": "r²SCAN+U", "program": "our DFT code", "energy_above_hull_meV_per_atom": 128, "magnetic_order": "antiferromagnetic"}, "run_times": {"this_property": ["Our DFT code, r²SCAN+U single point with Bader charges (28 atoms, 96 k-points, spin-polarised): 33 s on 16 vCPUs (AMD EPYC)."]}}